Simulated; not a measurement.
{"formula": "AgCuAl2Te4", "space_group": "I-42m", "property": "point defect", "of": {"defect": "Ag on Cu's site"}, "method": {"name": "HSE06 supercell at one k-point, with the atoms held where r²SCAN+rVV10 left them after a search in PBEsol, and corrected for its size", "program": "VASP 6.6.1, with our DFT code for the band gap and the permittivities, and pydefect 0.10.1 for the correction"}, "notes": ["Charges from +2 to −2 were calculated, in a supercell of 48 atoms whose images lie 11.4 Å apart. There, at one mean-value k-point, away from Γ, VASP relaxed 14 defect structures with PBEsol, and then, with r²SCAN+rVV10, the best at each charge that the defect held. A relaxation stops, often at its first step in the second functional, once it is predicted to gain under 4 meV more in the first or 8 meV in the second, and that gain is counted. One that runs out of steps may have up to 50 meV left. The size correction (after Kumagai and Oba) uses a static permittivity of 9.5 to 10.0 by axis.", "VASP then ran HSE06 on one of the defect's structures and on the perfect cell, with the atoms held. Those are the states that were stable in r²SCAN or might become so, with any other spin that lay lowest in PBEsol but that neither of the two could hold, and the hybrid hasn't tested any other charge. The valence-band top is the perfect cell's highest level, moved by r²SCAN's step from its k-point to the true top, and the gap of 1.5 eV is HSE06's by our DFT code. These values leave out spin–orbit coupling, which narrows the ground state's gap by 0.17 eV.", "Where Ag has a partly filled d or f shell, its levels are less sure, since its structures and spins come from semilocal functionals, and a hybrid too can misplace such a shell.", "An electron that might trap itself beside it wasn't sought. Only the nearest neighbours are listed, so longer bonds may be left out.", "The remaining notes are on the crystal's structure and ground state.", "r²SCAN+rVV10 puts Cu's and Ag's filled d levels too high, so such a compound's gap is typically 0.6 to 1.1 eV too narrow, and can close.", "With spin–orbit coupling a gap in r²SCAN+rVV10 is usually too narrow, so it needn't be nearer the real one than the gap without."], "structure": {"cell": {"a": 6.072, "c": 12.382}, "sites": [["Ag", "2a", 0, 0, 0], ["Cu", "2b", 0, 0, 0.5], ["Al", "4d", 0, 0.5, 0.25], ["Te", "8i", 0.2368, 0.2368, 0.3747]], "relaxed_in": "r²SCAN+rVV10", "starting_structure": "a calculated one from the Alexandria database"}, "values": {"host_band_gap_eV": 1.49, "stable_charges": [0], "transition_levels": []}, "ground_state": {"method": "r²SCAN+rVV10", "program": "our DFT code", "energy_above_hull_meV_per_atom": 22, "magnetic_order": "none"}, "notes_on_the_results": {"notes": ["The defect is neutral at every Fermi level, with no level found in the gap. No positive state was found to be stable in the gap. No negative state was found to be stable in the gap.", "Counting from the valence-band top, the study from r²SCAN+rVV10's energies, in the same gap, has no level in the gap.", "At a charge of 0, it has 4 Te at 2.71 Å, where Cu had 4 Te at 2.56 Å."], "on_the_method": {"known_error": "This sort of defect wasn't checked systematically, but donors' levels deeper than 0.1 eV were 0.3 eV from measured ones on average, and anion vacancies' 0.5 eV."}}, "run_times": {"this_property": ["Our DFT code, r²SCAN single point, 2 runs (8 atoms): 7 s (36 k-points) and 14 s (200 k-points) on 4 vCPUs (AMD EPYC).", "Our DFT code, r²SCAN single point with band energies, 2 runs (8 atoms, 36 k-points): 10 s (bands at 14 k-points) and 15 s (bands at 49 k-points) on 4 vCPUs (AMD EPYC).", "Our DFT code, HSE06 single point with band energies (8 atoms, 75 k-points, bands at 3 k-points): 83 s on 16 vCPUs (AMD EPYC).", "Our DFT code, r²SCAN single point with band energies (8 atoms, 75 k-points, bands at 4 k-points): 8 s on 4 vCPUs (AMD EPYC).", "Our DFT code, r²SCAN DFPT Γ-point phonons, permittivity and Born charges with their ground state (8 atoms, 5×5×5 k-mesh, 9×9×9 k-mesh for the density and further k-points of its own for the field's response): 2.0 min on 16 vCPUs (AMD EPYC).", "pydefect, finite-size charge corrections, 11 runs: 2 s each on 4 vCPUs (AMD EPYC), summing to 22 s.", "Its runs, timed or not, include those on the perfect crystal, and the semilocal search for the defect's structures."]}}